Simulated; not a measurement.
{"formula": "C12H28N6NiO6", "space_group": "P-1", "property": "band gap", "method": {"name": "HSE06, without phonons or spin–orbit coupling", "program": "dft", "known_error": "In our tests on 44 magnetic insulators of 3d metals, HSE06 missed the measured gap, mostly an edge of absorption, by 0.7 eV on average, and was usually too wide."}, "notes": ["The least direct gap is taken within one spin.", "HSE06's band edges were sought on its k-mesh, at points where the ground state's bands lie at or near their edges, and where its own levels pointed to a narrower gap. So a place that symmetry doesn't fix is usually taken from those bands, and is only rough.", "Excitations within a partly filled d shell can absorb light far below this gap.", "Coordinates of k are in the reciprocal axes of the conventional cell.", "The remaining notes are on the crystal's structure and ground state.", "r²SCAN+rVV10 can choose the wrong magnetic order, or give one to a crystal that really has none."], "caution": "The crystal's structure or ground state is in some doubt; see the notes after the results.", "structure": {"cell": {"a": 7.087, "b": 7.847, "c": 8.232, "alpha": 94.35, "beta": 113.47, "gamma": 99.64}, "sites": [["N", "2i", 0.1335, 0.2607, 0.2011], ["N", "2i", 0.1951, 0.1209, 0.8948], ["N", "2i", 0.2383, 0.8835, 0.1556], ["H", "2i", 0.0648, 0.4894, 0.2964], ["H", "2i", 0.0778, 0.3988, 0.9869], ["H", "2i", 0.1074, 0.1539, 0.774], ["H", "2i", 0.1538, 0.6575, 0.8765], ["H", "2i", 0.1742, 0.8577, 0.6659], ["H", "2i", 0.1641, 0.6424, 0.5763], ["H", "2i", 0.1417, 0.0343, 0.4406], ["H", "2i", 0.2874, 0.0418, 0.8775], ["H", "2i", 0.3106, 0.498, 0.1791], ["H", "2i", 0.3666, 0.1661, 0.6238], ["H", "2i", 0.3966, 0.3694, 0.9414], ["H", "2i", 0.4035, 0.3828, 0.4351], ["H", "2i", 0.4133, 0.1744, 0.3446], ["H", "2i", 0.4703, 0.2451, 0.117], ["Ni", "1a", 0, 0, 0], ["C", "2i", 0.0122, 0.6495, 0.7539], ["C", "2i", 0.0744, 0.7256, 0.6141], ["C", "2i", 0.2144, 0.3721, 0.0956], ["C", "2i", 0.2323, 0.1685, 0.4993], ["C", "2i", 0.31, 0.2499, 0.3711], ["C", "2i", 0.3355, 0.2815, 0.0146], ["O", "2i", 0.1049, 0.2699, 0.5441], ["O", "2i", 0.2284, 0.8027, 0.2773], ["O", "2i", 0.3937, 0.8847, 0.1191]], "relaxed_in": "r²SCAN+rVV10", "starting_structure": "a measured one from the Crystallography Open Database"}, "values": {"band_gap_eV": 3.59, "gap_type": "indirect", "valence_top_at": "zone-boundary point k = (0.5, 0, −0.5)", "conduction_bottom_at": "zone-boundary point k = (0, 0.5, −0.5)", "least_direct_gap_eV": 3.76, "least_direct_gap_at": "near k = (−0.58, 0.34, 0.14)"}, "ground_state": {"method": "r²SCAN+rVV10", "program": "dft", "energy_above_hull_meV_per_atom": 266, "band_gap_eV": 1.8, "magnetic_order": "ferromagnetic", "kind_of_order_is_decided_in_this_method": false}, "notes_on_the_results": {"notes": ["Both edges belong to the majority spin.", "The remaining notes are on the crystal's structure and ground state.", "The magnetic order is undecided, since the lowest states are too close to rank with confidence. The spins lie 7.1 Å or more apart and hardly couple, so they would be paramagnetic at all but the lowest temperatures.", "The gap depends on the order: in r²SCAN+rVV10 and on the same k-points, another state, with opposed spins and no net moment, has a gap that is 0.12 eV wider."]}, "run_times": {"this_property": ["HSE06 single point with band energies (53 atoms, 18 k-points, bands at 7 k-points, spin-polarised): 74 s on 16 vCPUs (Intel Xeon)."]}}